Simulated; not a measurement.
{"defect": "a vacancy of O", "passivant": "F", "place": "5.2 Å into the amorphous Al₂O₃ from interface 1, amorphous In₃GaZn₂O₈ under amorphous Al₂O₃", "stack": "amorphous Al₂O₃ on amorphous In₃GaZn₂O₈", "series": ["the passivants of one O vacancy (at O79, a vacancy of O) in a stack of amorphous Al₂O₃ on amorphous In₃GaZn₂O₈, by the passivant", "F at the O vacancy of amorphous Al₂O₃ in a stack of amorphous Al₂O₃ on amorphous In₃GaZn₂O₈, by its depth at interface 1, amorphous In₃GaZn₂O₈ under amorphous Al₂O₃", "F, at the vacancy that O79 leaves in a stack of amorphous Al₂O₃ on amorphous InGa₃Zn₂O₈, and in stacks made from the same glass, by the channel's share of In among In and Ga"], "model": "The clean cell has 270 atoms and is 11.0 × 11.0 Å in the plane. It repeats 15 Å of amorphous In₃GaZn₂O₈ and 12 Å of amorphous Al₂O₃, with no vacuum. The periodic stack has 15 Å of amorphous In₃GaZn₂O₈ and 12 Å of amorphous Al₂O₃, with two abrupt interfaces and no hydrogen. Both glasses were melted and quenched together, with walls to keep their cations from mixing, on the learned potential NEP89, and then annealed on the learned potential PET-MAD, while a restraint kept the layers from polarising along the normal. This one was chosen from 8 that r²SCAN relaxed, by their energies, gaps, built-in fields and odd coordinations. It was quenched as InGaZnO₄, and In then replaced half of the Ga, evenly in depth and on the sites with more neighbours. r²SCAN aged it by keeping whichever of 882 local disturbances lowered it, and relaxed its atoms and its period at a fixed area. The glass rearranged on that replacement, with atoms moving by up to 2.1 Å, so a site may have other neighbours than in the InGaZnO₄ stack. It is one model of many possible local structures.", "method": "Plane-wave PAW DFT in our DFT code, with waves that fade out about a cutoff of 510 eV and end at 561, the one k-point (¼, ¼, ¼) and 0.01 eV of Gaussian smearing. The meta-GGA r²SCAN and the screened hybrid HSE06 each relaxed all the atoms, at a fixed lattice. The learned potential PET-MAD, which knows no charge, relaxed 62 starts of the bare defect and 44 with the passivant, and proposed their forms. Rough neutral single points, and then the relaxed states' orbitals, suggested which charges could be stable with the Fermi level between about -0.2 and 3.9 eV on HSE06's scale below. No charge past ±4 was tried, nor past ±2 in a cell that differs from the clean one only by an O atom or an added H. r²SCAN relaxed the likeliest forms, and any that were built by rule, with the charge +2, +1 or 0 when bare and +1 or 0 with the passivant. In each charge that the bare defect or the passivated one held, it also relaxed any new form among the lowest two that another learned potential found from those forms and 32 or more distortions. For the bare and the passivated defect that search had two rounds, whose starts and forms are counted together, repeats included. The second had more and other distortions, and handed up to twice as many forms to r²SCAN. HSE06 relaxed the lowest of them, and further starts. Each charge's lowest state was then solved again with a free spin and a search for lower electronic states. A charge counts only if it stays at the defect, and its periodic images are removed by this study's own solution of Komsa and Pasquarello's model for layered dielectrics. The single points are only of the charges that HSE06 holds. So small a cell can't show a shallow level. A layer's band edges are calculated apart, in the same functional on a k-mesh, and lined up by the potential at its inner atoms. They are the bulk material's, and lack a thin layer's confinement, though a monolayer's are those of the lone sheet. A crystal's have r²SCAN's shift from spin–orbit coupling, which nothing else has, and a glass's lie in the tails of its bands. No energy has vibrations or temperature.", "known_errors": "Against 10 measured activation energies of H₂'s reaction with dangling bonds and of the H's loss, with zero-point terms, HSE06 was 0.35 eV off on average (16% of their size). That missed our marks, but beat predicting no change between like cases. The others' mean misses were: HISS 0.36 eV (17%), r²SCAN 0.39 eV (18%). At the Si and Ge of a channel, its barriers counted from H₂ in the gas were on average 0.33 eV too low (21%), and its energies to free an H atom 0.48 eV too high (18%). Some of the measured barriers count from H₂ dissolved in the oxide, which could move that first error by 0.1 eV (6%) either way. Those are all in Si, SiGe, SiC or SiO₂, and no other material's, passivant's or step's energy was checked. r²SCAN's anharmonic X–H stretches were on average 2.6% from 12 measured ones, some of them on free surfaces. That failed our check, as it did no better between like cases than predicting no change. Against 10 measured levels of dangling bonds at Si and SiC under SiO₂, HSE06 was 0.58 eV off on average (28% of the gap). That failed our check, as it did no better between like cases than predicting no change. On Si its +1/0 levels were on average 0.31 eV too low (28%), and its 0/−1 levels 0.13 eV too high (12%). On SiC those of a C adatom over a second-layer C, which may not be the measured centre, were 2.01 eV too high (62%). Against 46 measured levels of main-group defects in bulk crystals, placed in the middle of such stacks' channels, HSE06 gave a value for 43, and was 0.13 eV off on average (7% of the gap). That missed our marks, but beat predicting no change between like cases. Against 24 measured levels of transition metals placed likewise, HSE06 was 0.18 eV off on average (13% of the gap). That passed our check. Against 9 measured levels in insulators, which are less surely assigned, HSE06 gave a value for 7, and was 0.54 eV off on average (8% of the insulator's calculated gap), mostly too low. That missed our marks, but beat predicting no change between like cases. Against 36 measured valence offsets at insulators, HSE06 was 0.73 eV off on average (36% of their size), mostly too low. That missed our marks, but beat predicting no change between like cases. HSE06's isotropic hyperfine couplings were a median of 22% from 9 measured ones. That missed our marks, but beat predicting no change between like cases. A 4×4 k-mesh moved r²SCAN's formation energies of seven defects by up to 0.03 eV (about 1%) in a stack on Si that is 12 Å wide, and a Si vacancy's by 0.18 eV (about 5%) in one of 11 Å. The search for forms had one round unless the method says two, and it can miss a lower one, above all in a glass. After one round, a harder search put some charge over 0.1 eV lower in r²SCAN in 18 of 70 random defects, by 0.55 eV on average (19% of those formation energies) and up to 1.3. After two, a third round did so in 8 of 50 others, by 0.47 eV on average (23% of those formation energies) and up to 1.0. A state with fewer than two unpaired electrons had our DFT code's light search for lower electronic states, and its standard one lowered none of 180 such states. In 139 defects, VASP's r²SCAN levels on the same structures differed by 0.02 eV on average (0.8% of the first layer's HSE06 gap). In 73 cases drawn at random, a wider search from another seed found a passivated form over 0.1 eV lower in r²SCAN for 21, by up to 3.44 eV (74% of its binding energy). In 69 cases, VASP's r²SCAN binding energy on the same structures differed by 0.03 eV on average (0.5%).", "notes": ["The lone interstitial: In HSE06's charge −1 it brings the new bonds Al154–F271, Al161–F271 and Al170–O222.", "Bare: In r²SCAN charge +2 lies 0.52 eV lower, by its relaxation alone, once the defect has moved to a site nearby, which isn't counted here.", "Bare: No vacancy was annealed. An ionic glass can close up around an ionised one, so charge +2 may reach lower forms, which would raise its levels. In two bulk cells of amorphous IGZO, anneals gained 0.5 to 0.9 eV, though much of that may have been the glass's own ageing.", "Bare: The defect may have further levels in its own layer's wider gap, since a charge whose orbital lies in the bands of amorphous In₃GaZn₂O₈ can't be kept on it here.", "Bare: At a level outside the gap of amorphous In₃GaZn₂O₈, one of the two charges would in time give its carrier to those bands. It stays at the defect here, since this thin cell's gap is wider or its own atoms hold it.", "With the passivant: Other charges were tried only in r²SCAN, which gave none that HSE06 took up. This cell can't show a shallow level.", "With the passivant: The defect may have further levels in its own layer's wider gap, since a charge whose orbital lies in the bands of amorphous In₃GaZn₂O₈ can't be kept on it here."], "conventions": "Edges, levels and orbitals count from each functional's own valence edge of amorphous In₃GaZn₂O₈, where that layer comes nearest to the bare defect, though a lone interstitial inside that layer counts from the edge at its own place. A built-in field makes that edge vary with depth, which moves any energy that changes the charge. A binding energy is what it takes to remove the passivant, and a reaction energy is negative where passivation gives energy off. An energy at an edge or at mid-gap has the Fermi level there in amorphous In₃GaZn₂O₈, and each defect in its lowest held charge. Atoms keep their numbers in the clean stack, added ones follow those, and z runs across the layers. Each near atom is at its periodic image nearest the defect, so a bond may cross the cell's edge. An IAO charge is an atom's charge in our DFT code's intrinsic atomic orbitals.", "band_edges_eV": {"HSE06": {"amorphous In₃GaZn₂O₈": {"valence": 0.0, "conduction": 2.26}, "amorphous Al₂O₃": {"valence": -0.09, "conduction": 5.35}}, "HISS": {"amorphous In₃GaZn₂O₈": {"valence": 0.0, "conduction": 3.19}, "amorphous Al₂O₃": {"valence": -0.18, "conduction": 6.33}}, "TASK": {"amorphous In₃GaZn₂O₈": {"valence": 0.0, "conduction": 2.07}, "amorphous Al₂O₃": {"valence": -0.21, "conduction": 5.91}}, "r²SCAN": {"amorphous In₃GaZn₂O₈": {"valence": 0.0, "conduction": 1.18}, "amorphous Al₂O₃": {"valence": -0.11, "conduction": 4.26}}}, "binding_energy_eV": {"against a free F atom": {"with both in charge +1": {"HSE06": 7.17, "HISS": 7.43, "r²SCAN": 7.43}, "at the valence edge": {"HSE06": 3.29, "HISS": 2.84, "r²SCAN": 4.5}, "at mid-gap": {"HSE06": 4.42, "HISS": 4.43, "r²SCAN": 5.09}, "at the conduction edge": {"HSE06": 5.55, "HISS": 6.03, "r²SCAN": 5.68}}, "against interstitial F, as found at one place 4.8 Å into the amorphous Al₂O₃": {"at the valence edge, where HSE06 gives that the charge −1": {"HSE06": 2.16, "r²SCAN": 2.1}, "at mid-gap, where HSE06 gives that the charge −1": {"HSE06": 2.16, "r²SCAN": 2.1}, "at the conduction edge, where HSE06 gives that the charge −1": {"HSE06": 2.16, "r²SCAN": 2.1}}}, "reaction_energy_at_mid-gap_eV": {"exchanging atoms with F₂ molecules": {"HSE06": -3.64, "HISS": -3.78, "r²SCAN": -4.23}, "from HF, giving off 1/2 H₂": {"HSE06": -0.74, "HISS": -0.74, "r²SCAN": -1.41}}, "effect on the gap of amorphous In₃GaZn₂O₈": {"bare, it has the charge +2 across the gap, as a fixed charge or an ionised donor; with the passivant, it has the charge +1 across the gap, as a fixed charge or an ionised donor": ["HSE06", "HISS", "r²SCAN"]}, "lowest_held_charges_as_the_Fermi_level_rises_through_that_gap": {"bare": {"HSE06": ["+2"], "HISS": ["+2"], "TASK": ["+2"], "r²SCAN": ["+2"]}, "passivated": {"HSE06": ["+1"], "HISS": ["+1"], "r²SCAN": ["+1"]}}, "charge_transition_levels_eV": {"bare": {"+2/+1, which are never the lowest together in HSE06": {"HSE06": 3.89, "HISS": 4.59, "TASK": 3.0, "r²SCAN": 2.94}, "+2/0": {"HSE06": 3.52, "HISS": 4.21, "TASK": 2.81, "r²SCAN": 2.64}, "+1/0, which are never the lowest together in HSE06": {"HSE06": 3.16, "HISS": 3.82, "TASK": 2.61, "r²SCAN": 2.35}}, "passivated": "No deep level was found."}, "agreement_of_the_functionals": {"spread_of_the_binding_energy_at_mid-gap": "0.67 eV, or 15% of HSE06's binding energy", "all_give_the_reaction_with_the_elements_one_sign": true, "all_give_one_effect_on_the_gap": true}, "bare_at_mid-gap_in_HSE06": [{"charge": "+2", "net_spin_moment_mu_B": 0, "atoms": [{"atom": "Al154", "bonds_angstrom": {"O205": 1.706, "O215": 1.743, "O210": 1.771, "O98": 1.842}, "bond_angles_degrees": [88.4, 93.4, 101.4, 114.4, 127.8, 133.6], "iao_charge": 1.32, "iao_charge_in_the_clean_stack": 1.32}, {"atom": "Al156", "bonds_angstrom": {"O212": 1.765, "O228": 1.79, "O196": 1.796, "O239": 1.804}, "bond_angles_degrees": [85.3, 86.9, 100.9, 103.0, 108.9, 150.2], "iao_charge": 1.33, "iao_charge_in_the_clean_stack": 1.32}, {"atom": "Al161", "bonds_angstrom": {"O71": 1.764, "O217": 1.785, "O244": 1.795, "O255": 1.83}, "bond_angles_degrees": [96.1, 96.2, 106.2, 108.6, 112.3, 135.9], "iao_charge": 1.39, "iao_charge_in_the_clean_stack": 1.35}, {"atom": "Al174", "bonds_angstrom": {"O196": 1.726, "O270": 1.747, "O217": 1.777, "O98": 1.847}, "bond_angles_degrees": [91.5, 104.5, 107.1, 114.2, 117.1, 118.1], "iao_charge": 1.36, "iao_charge_in_the_clean_stack": 1.34}, {"atom": "Zn44", "bonds_angstrom": {"O193": 1.864, "O138": 1.88, "O104": 2.089, "O74": 2.097}, "bond_angles_degrees": [89.4, 89.9, 100.8, 109.3, 109.9, 143.8], "iao_charge": 1.51, "iao_charge_in_the_clean_stack": 1.52}, {"atom": "O264", "bonds_angstrom": {"Al178": 1.775, "In14": 2.099, "Ga11": 2.174}, "bond_angles_degrees": [87.7, 114.6, 150.6], "iao_charge": -0.88, "iao_charge_in_the_clean_stack": -1.0}, {"atom": "O134", "bonds_angstrom": {"Al149": 1.749, "Al182": 1.759, "Al171": 1.955}, "bond_angles_degrees": [93.8, 116.4, 132.8], "iao_charge": -0.9, "iao_charge_in_the_clean_stack": -0.89}, {"atom": "Al179", "bonds_angstrom": {"O112": 1.736, "O216": 1.75, "O106": 1.772, "O62": 1.831}, "bond_angles_degrees": [90.7, 106.5, 106.6, 108.1, 119.2, 126.1], "iao_charge": 1.27, "iao_charge_in_the_clean_stack": 1.27}], "distances_across_the_defect_angstrom": {"Al154–Al174": 2.93, "Al154–Al156": 3.0, "Al156–Al174": 3.2, "Al161–Al174": 3.32, "Al154–Al161": 3.96, "Al156–Al161": 4.15}, "new_bonds_angstrom": {"Ga11–O264": 2.17, "Zn44–O104": 2.09, "O73–Al151": 1.92, "O134–Al171": 1.96}, "broken_bonds_angstrom": {"Zn44–O264": 3.01, "O134–Al179": 2.92, "Al151–O233": 2.76, "Al171–O205": 3.3}, "largest_move_of_a_host_atom_angstrom": {"within 5 Å": 1.44, "beyond": 0.71}, "included_correction_for_periodic_images_eV": 0.25}], "passivated_in_HSE06": [{"charge": "+1", "net_spin_moment_mu_B": 0, "atoms": [{"atom": "F271", "bonds_angstrom": {"Al154": 1.805, "Al156": 1.966}, "bond_angles_degrees": [103.0], "iao_charge": -0.47}, {"atom": "O134", "bonds_angstrom": {"Al149": 1.778, "Al182": 1.802, "Al171": 2.089}, "bond_angles_degrees": [90.4, 115.1, 126.6], "iao_charge": -0.88, "iao_charge_in_the_clean_stack": -0.89}, {"atom": "Al179", "bonds_angstrom": {"O112": 1.743, "O106": 1.799, "O216": 1.802, "O62": 1.831}, "bond_angles_degrees": [88.9, 97.8, 105.2, 110.9, 114.1, 134.2], "iao_charge": 1.28, "iao_charge_in_the_clean_stack": 1.27}], "new_bonds_angstrom": {"O134–Al171": 2.09, "Al154–F271": 1.8, "Al156–F271": 1.97}, "broken_bonds_angstrom": {"O134–Al179": 2.47}, "largest_move_of_a_host_atom_angstrom": {"within 5 Å": 0.34, "beyond": 0.13}, "included_correction_for_periodic_images_eV": 0.08, "near_atoms_angstrom": {"F271": [0.0, 0.0, 0.0], "Al154": [-0.31, -0.04, -1.78], "Al156": [1.9, 0.51, 0.11], "Al174": [-0.45, 2.41, -0.03], "O196": [1.24, 2.21, 0.25], "Al161": [-1.77, 0.13, 1.85], "O210": [1.33, 0.7, -2.13], "O205": [0.46, -1.61, -2.05], "O217": [-1.68, 1.78, 1.1], "O98": [-0.99, 1.85, -1.71], "O71": [-1.77, -1.59, 1.28], "O212": [2.13, 0.13, 1.84], "O228": [2.61, -1.01, -0.64], "O215": [-1.9, -0.34, -2.5], "O244": [-0.54, 0.35, 3.15], "Al165": [1.14, -0.35, 3.25], "Al171": [2.21, -0.89, -2.51], "Al182": [1.37, 1.44, -3.75], "O62": [-0.33, 1.05, -4.28], "O134": [1.98, -0.11, -4.44], "Al179": [-0.26, -0.37, -5.44], "O106": [0.06, -2.13, -5.25], "O216": [-2.03, -0.73, -5.48], "Al149": [3.37, -0.32, -5.52], "O112": [0.32, 0.04, -7.03]}}], "higher_forms_with_the_passivant": {"charge +1": {"r²SCAN": [{"eV_higher": 0.29, "net_spin_moment_mu_B": 0, "new_bonds_angstrom": {"O134–Al171": 2.04, "Al154–F271": 1.82, "Al156–F271": 1.91, "Al174–O236": 1.92}, "broken_bonds_angstrom": {"O98–Al174": 2.82, "O134–Al179": 2.45, "Al150–O236": 2.61, "Al187–O249": 2.54}}]}}, "charges_tried_and_not_held_with_the_passivant": {"r²SCAN": {"0": "an electron lay in the stack's own empty states, wholly or in part"}}, "run_times": ["r²SCAN relaxation in our DFT code, 36 runs (269 to 271 atoms): 64 to 535 s each on 16 vCPUs (AMD EPYC, Intel Xeon).", "search of the defect's forms with the learned potential PET-MAD, 6 runs (269 to 271 atoms): 279 to 633 s each on 16 vCPUs (AMD EPYC, Intel Xeon).", "r²SCAN single point with a search for lower states in our DFT code, 6 runs (269 to 271 atoms): 129 to 405 s each on 16 vCPUs (AMD EPYC, Intel Xeon).", "r²SCAN rough single points on the proposed forms in our DFT code, 13 runs (269 to 271 atoms): 29 to 188 s each on 16 vCPUs (AMD EPYC, Intel Xeon).", "relaxations with a learned potential, and not DFT, 10 runs (269 to 271 atoms): 8 to 21 s each on one shared H100.", "HSE06 relaxation in our DFT code, 5 runs (269 to 270 atoms): 16 to 32 s each on one H200.", "HSE06 single point with a search for lower states in our DFT code (270 atoms): 598 s on 32 vCPUs (AMD EPYC).", "HSE06 single point with a search for lower states in our DFT code, 5 runs (269 to 271 atoms): 34 to 43 s each on one H200.", "HISS single point with a search for lower states in our DFT code, 3 runs (269 to 270 atoms): 49 to 61 s each on one H200.", "HISS single point with a search for lower states in our DFT code (270 atoms): 909 s on 32 vCPUs (Intel Xeon).", "HISS single point with a search for lower states in our DFT code (269 atoms): 61 s on one H100.", "TASK single point with a search for lower states in our DFT code, 4 runs (269 to 270 atoms): 136 to 455 s each on 16 vCPUs (AMD EPYC).", "HSE06 relaxation in our DFT code (271 atoms): 261 s on 16 vCPUs (AMD EPYC)."]}